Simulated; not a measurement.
{"formula": "C6H4Cu2N2S2", "space_group": "Ama2", "property": "relaxed structure and formation energy", "method": {"name": "r²SCAN+rVV10", "program": "dft", "known_error": "On molecular and organic crystals with hydrogen in our tests, none with a Hubbard U, it put 14 formation energies 0.1 eV per atom below their measured enthalpies, and made volumes 5% too small, on average. Its competing phases and elements may have used any of our builds. Put on one zero, their energies agreed within 0.13 meV per atom in nine of ten, but about one magnetic run in fifty ended in another state."}, "notes": ["The hull is built from a list of measured and predicted phases of these elements, in the same method. Most of those were relaxed by a learned potential and then loosely by DFT, which in a few left the potential's cell as it was.", "In our tests the cohesive energies of 22 transition metals missed by 0.4 eV per atom on average, and a compound carries its elements' errors in proportion.", "The formation energy leaves out zero-point energy, which matters with so much hydrogen.", "An organic compound can lie far above the hull and still keep, since its bonds change only over high barriers.", "The groups are judged by their atoms' distances, and leave out bonds to metals.", "A label such as Cu1 counts that element's sites, in the structure's order.", "The formation energy is relative to fcc Cu, graphite, N₂ molecules, H₂ molecules and orthorhombic S₈.", "Our list of phases has no other structure of this formula, so none was compared.", "r²SCAN+rVV10 puts Cu's and Ag's filled d levels too high, so such a compound's gap is typically 0.6 to 1.1 eV too narrow, and can close."], "caution": "Some of these results are doubtful; see the notes after them.", "values": {"formation_energy_eV_per_atom": 0.037, "energy_above_hull_meV_per_atom": 237, "cohesive_energy_eV_per_atom": 4.94, "band_gap_eV": 1.53, "gap_is_direct": true, "least_direct_gap_eV": 1.53, "density_g_per_cm3": 2.53, "volume_Å3_per_atom": 12.1, "magnetic_order": "none", "covalent_groups_of_non_metals_per_formula_unit": {"CNS": 1, "C5H4NS": 1}, "dimensions_of_bonding": 3, "is_polar": true, "nearest_neighbours_Å": {"C–H": 1.08, "C–N": 1.17, "C–C": 1.38, "C–S": 1.64, "Cu–N": 1.87}, "neighbours": {"Cu1": "1 N at 1.87 Å and 2 S at 2.22 Å [CuNS₂ trigonal plane]", "Cu2": "1 N at 1.98 Å and 3 S (1 at 2.24 and 2 at 2.31 Å) [CuNS₃ tetrahedron, angles 101 to 118°]", "C1": "1 N at 1.17 Å and 1 S at 1.64 Å (N–C–S 180°)", "C2 and C4": "1 H at 1.08 Å and 2 C at 1.38 to 1.39 Å (C–C–C 119°)", "C3 and C5": "1 H at 1.08 to 1.09 Å, 1 N at 1.34 to 1.35 Å and 1 C at 1.38 Å (N–C–C 123°)", "C6": "2 C at 1.39 Å (118° apart) and 1 S at 1.77 Å", "N1": "1 C at 1.17 Å and 1 Cu at 1.87 Å (C–N–Cu 180°)", "N2": "2 C at 1.34 and 1.35 Å (118° apart) and 1 Cu at 1.98 Å", "H1, H2, H3 and H4": "1 C at 1.08 to 1.09 Å", "S1": "1 C at 1.64 Å and 2 Cu at 2.31 Å", "S2": "1 C at 1.77 Å and 3 Cu (2 at 2.22 and 1 at 2.24 Å)"}, "shortest_distances_of_other_pairs_Å": {"Cu–Cu": 3.56}, "lowest_mixture_of_other_formulas": [{"formula": "C", "share_of_atoms": 0.344}, {"formula": "NH3", "space_group": "P2_13", "share_of_atoms": 0.25, "formation_energy_eV_per_atom": -0.365, "structure_is_from": "the Materials Project"}, {"formula": "CuS", "space_group": "R-3m", "share_of_atoms": 0.25, "formation_energy_eV_per_atom": -0.291, "structure_is_from": "our own calculations"}, {"formula": "C3H6N6", "space_group": "P2_1/c", "share_of_atoms": 0.156, "formation_energy_eV_per_atom": -0.23}], "energy_above_that_mixture_meV_per_atom": 237}, "measured": ["Measured at an unlisted temperature: a = 7.343 Å, b = 8.592 Å and c = 12.889 Å (Wang et al., Crystal Growth & Design, 2007; COD 4504445). The relaxed volume is 4.8% smaller. In the measured cell, the relaxed fractional coordinates put every atom but H within 0.05 Å of its measured place, and every H within 0.22 Å. A measured place of H is often rough, above all where it was found with X-rays, which hardly see H and put it too near the atom that it is bonded to. One C atom's nearest N in the measured crystal lies at 1.14 Å, and in the relaxed one those two lie 1.17 Å apart. Either the calculation or the measurement may be at fault, since published coordinates are often much less sure than the cell.", "Measured: volume 12.71 Å³/atom (293 K, diffraction)."], "structure": {"cell": {"a": 7.119, "b": 8.472, "c": 12.84}, "sites": [["Cu", "4a", 0, 0, 0], ["Cu", "4b", 0.25, 0.1374, 0.4354], ["C", "4a", 0, 0, 0.237], ["C", "4b", 0.25, 0.1219, 0.7639], ["C", "4b", 0.25, 0.1662, 0.6605], ["C", "4b", 0.25, 0.353, 0.207], ["C", "4b", 0.25, 0.4077, 0.1056], ["C", "4b", 0.25, 0.4616, 0.2884], ["N", "4a", 0, 0, 0.1456], ["N", "4b", 0.25, 0.0621, 0.5814], ["H", "4b", 0.25, 0.2115, 0.8241], ["H", "4b", 0.25, 0.2274, 0.222], ["H", "4b", 0.25, 0.2896, 0.6391], ["H", "4b", 0.25, 0.3257, 0.0405], ["S", "4a", 0, 0, 0.3645], ["S", "4b", 0.25, 0.4006, 0.4202]], "relaxed_in": "r²SCAN+rVV10", "before_relaxation": {"source": "a measured one from the Crystallography Open Database", "space_group": "Ama2", "cell": {"a": 7.343, "b": 8.592, "c": 12.889}, "sites": [["Cu", "4a", 0, 0, 0], ["Cu", "4b", 0.25, 0.1371, 0.4361], ["C", "4a", 0, 0, 0.2381], ["C", "4b", 0.25, 0.1185, 0.7656], ["C", "4b", 0.25, 0.162, 0.6639], ["C", "4b", 0.25, 0.3583, 0.2106], ["C", "4b", 0.25, 0.411, 0.1094], ["C", "4b", 0.25, 0.4635, 0.2909], ["N", "4a", 0, 0, 0.1494], ["N", "4b", 0.25, 0.0615, 0.5843], ["H", "4b", 0.25, 0.1936, 0.8175], ["H", "4b", 0.25, 0.252, 0.2244], ["H", "4b", 0.25, 0.2678, 0.6488], ["H", "4b", 0.25, 0.3379, 0.0562], ["S", "4a", 0, 0, 0.3662], ["S", "4b", 0.25, 0.402, 0.4225]]}}, "notes_on_the_results": {"notes": ["DFT reaches this structure both by itself and after a learned potential has taken the relaxation's first steps. No distortion of lower symmetry was looked for, except any that an order of spins or orbitals brings, so the crystal may be unstable against one.", "In a separate calculation of its elastic constants at 0 K, a strain lowered the structure's energy, so it came out mechanically unstable. These values are for it undistorted.", "Through its 1 N and 2 S, Cu1 shares corners with 4 Cu (Cu–S–Cu 107 to 110°). Through its 1 N and 3 S, Cu2 shares corners with 4 Cu (Cu–S–Cu 110 to 134°). That count leaves out C.", "The CuS in the mixture lies 8 meV per atom below a measured form, which is in space group P6_3/mmc (COD 9009723).", "The relaxed crystal is itself among the listed phases, and the Materials Project or the COD lists a sample in its space group.", "No moments survive from a start with parallel spins.", "The band gap is direct, at the zone-boundary point k = (0, 0, 1). The valence bands are as high at a point near k = (0, 0, 0.76), to within 0.01 eV. Here k is in the reciprocal axes of the conventional cell."]}, "run_times": {"relaxation_and_ground_state": ["The learned potential PET-MAD, first guess at the structure, which DFT may not use (32 atoms): 22 s on 4 vCPUs (Intel Xeon).", "r²SCAN+rVV10 single point, 3 runs (32 atoms): from 14 s (96 k-points) to 16 s (36 k-points, spin-polarised) on 16 vCPUs (AMD EPYC), summing to 45 s.", "r²SCAN+rVV10 relaxation, 2 runs (32 atoms): 13 s (16 k-points, 7 steps) and 17 s (36 k-points, 6 steps) on 16 vCPUs (AMD EPYC).", "r²SCAN+rVV10 single point with band energies, 2 runs (32 atoms, 36 k-points): 14 s (bands at 12 k-points) and 16 s (bands at 56 k-points) on 16 vCPUs (AMD EPYC).", "Together these used 29 vCPU-minutes."]}}